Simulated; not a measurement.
{"formula": "Mn3Ge", "space_group": "P6_3/mmc", "property": "surface energy and work function", "of": {"face": "(1 0 -1 1)", "termination": "2 Mn, with MnGe at 1.03 Å beneath it as cut"}, "method": {"name": "r²SCAN on a slab", "program": "dft", "known_error": "In our r²SCAN tests on four faces of Fe and Ni, work functions were 0.25 to 1.0 eV too low, and Fe's mean surface energy matched measurement; other magnets' are untested."}, "notes": ["The slab was started in the crystal's magnetic order, and no other was tried at the face.", "The surface stress is rough: in our test on one face of a metal, it went from 0.8 to 1.9 N/m with the mesh and the thickness.", "The moments are sizes, for each element's outermost atoms, however deep those lie. Each is within a sphere whose radius is about 0.4 of its atom's shortest bond, so a change in that bond at the face changes the value by that alone.", "The cut breaks 29.2 Mn–Ge (2.66 to 2.76 Å) and 29.2 Mn–Mn (2.65 to 2.75 Å) bonds per nm², for the two new faces together.", "The slab is bare and stoichiometric. A learned potential (PET-OMat) chose its cut and starting positions, from which r²SCAN relaxed it. A reconstruction may have been missed, and no other thickness was tried.", "The remaining notes are on the crystal's structure and ground state.", "A real form can lie above another if it is made at high pressure or temperature. DFT can also misrank two forms, as r²SCAN puts rutile above anatase, and hcp Co above bcc.", "r²SCAN can give a metal moments that are too large, or that the real one lacks, and can choose the wrong order.", "r²SCAN's large moments on Mn made several metals' volumes over 5% too large in our tests."], "caution": "The crystal's structure or ground state is in some doubt; see the notes after the results.", "values": {"surface_energy_J_per_m2": 1.49, "work_function_eV": 3.92, "tensile_surface_stress_averaged_over_directions_N_per_m": 0.4, "outer_atoms_move_out_from_slab_middle_A": {"Mn": -0.03}, "moment_within_spheres_of_topmost_atoms_μB": {"Mn": 3.96}, "their_moment_within_spheres_in_the_crystal_μB": {"Mn": {"least": 3.18, "greatest": 3.67}}}, "structure": {"cell": {"a": 5.35, "c": 4.41}, "sites": [["Mn", "6h", 0.8339, 0.6678, 0.25], ["Ge", "2c", "1/3", "2/3", 0.25]], "relaxed_in": "r²SCAN", "starting_structure": "a calculated one from the Materials Project", "slab": {"atoms": 32, "thickness_A": 12.8, "surface_cell": {"a": 5.37, "b": 6.91, "gamma": 67.6}}}, "ground_state": {"method": "r²SCAN", "program": "dft", "energy_above_hull_meV_per_atom": 31, "magnetic_order": "ferrimagnetic"}, "notes_on_the_results": {"notes": ["The remaining notes are on the crystal's structure and ground state.", "Another structure of this formula, one from the Materials Project in space group Pm-3m, lies 15 meV per atom below the crystal.", "A non-collinear magnetic order, of which none was calculated, is likely to be lower.", "In its magnetic order, a distortion strains the crystal by up to 0.6% and shifts atoms by up to 0.06 Å, which is averaged out in the structure that is given."]}, "run_times": {"this_property": ["The learned potential PET-OMat, first guess at the structure, which DFT may not use (8 atoms): 11 s on 4 vCPUs (AMD EPYC).", "The learned potential PET-OMat, screening and relaxations of candidate slabs, 3 runs (at most 96 atoms): from 22 s (1 face) to 95 s (12 faces) on 16 vCPUs (AMD EPYC), summing to 2.7 min.", "r²SCAN relaxation in a fixed cell, 3 runs (spin-polarised, cell with vacuum): from 2.9 min (24 atoms, 63 k-points, 4 steps) to 11 min (32 atoms, 42 k-points, 6 steps) on 16 vCPUs (AMD EPYC), summing to 18 min.", "r²SCAN single point, 6 runs (spin-polarised): from 57 s (8 atoms, 1,815 k-points) to 6.9 min (32 atoms, 88 k-points, cell with vacuum) on 16 vCPUs, summing to 22 min.", "Together these used 12 vCPU-hours.", "These runs were for 3 cuts of its faces together."]}}